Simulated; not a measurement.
{"formula": "Mg5Bi", "space_group": "Cmmm", "property": "orbital make-up of the electronic states", "method": {"name": "r²SCAN, with Löwdin's projections of the states", "program": "our DFT code", "known_error": "In our tests on 61 crystals, our DFT code and VASP agreed within 0.05 eV on a centre and 1 point on a share nine times in ten, but another choice of orbitals often changes a share by 10 to 60% of itself, and typically moves a centre by 0.1 eV, or by 0.3 for an early metal's d and 0.7 for a metal's p."}, "notes": ["Our DFT code projects the states on free atoms' orbitals, made orthogonal by Löwdin's method, and our own script averages over energy, so counts and shares are approximate.", "A shell's centre is the mean energy of the middle 80% of its filled states, over all its element's atoms, and its marks are the means around their 10% and 90% points. Its count includes its share of the bonds, so a formally empty shell has one too.", "Energies are from the Fermi level, and states are counted down to −17 eV. A shell may have gaps between its marks, so its centre is a mean and needn't be a level. Weight in a distant band can pull a mark far out, and the centre too.", "Densities of states are of both spins, and are converged to about 5%, except beside narrow peaks and in dips. Those at the Fermi level are averaged over about 0.1 eV, so beside a steep edge they take in its tail.", "These states are calculated without spin–orbit coupling, which would split Bi 6p."], "caution": "Some of these results are doubtful; see the notes after them.", "structure": {"cell": {"a": 4.459, "b": 14.111, "c": 4.505}, "sites": [["Mg", "2a", 0, 0, 0], ["Mg", "4i", 0, 0.3278, 0], ["Mg", "4j", 0, 0.1698, 0.5], ["Bi", "2c", 0.5, 0, 0.5]], "relaxed_in": "r²SCAN", "starting_structure": "a calculated one from the Alexandria database"}, "values": {"filled_shells": {"Bi 6s": {"electrons_per_atom": 1.9, "centre_eV": -11.5, "lower_mark_eV": -12.0, "upper_mark_eV": -7.3}, "Bi 6p": {"electrons_per_atom": 4.6, "centre_eV": -3.29, "lower_mark_eV": -5.4, "upper_mark_eV": -1.2}}, "states_at_the_fermi_level_per_eV_per_atom": 0.39, "mean_states_per_eV_per_atom_in_ranges_from_the_fermi_level": {"−1.5 to 0 eV": 0.35, "−0.3 to 0 eV": 0.4, "0 to 0.3 eV": 0.37, "0 to 1.5 eV": 0.43}, "shares_at_the_fermi_level_percent": {"Bi 6p": 14, "Bi 6s": 1, "the rest": 86}, "states_at_the_fermi_level_per_eV_per_atom_of_its_element": {"Bi 6s": 0.022, "Bi 6p": 0.32}}, "ground_state": {"method": "r²SCAN", "program": "our DFT code", "energy_above_hull_meV_per_atom": 74, "magnetic_order": "none"}, "notes_on_the_results": {"notes": ["Within 1.5 eV of the Fermi level the density of states, per eV and atom and averaged over about 0.1 eV, is highest (0.49) at +1.35 eV. Within 1.5 eV of the Fermi level it is lowest (0.32) at −0.55 eV.", "The rest of the states lies in shells that aren't named, such as most elements' outer s, or in no orbital, as between the atoms. At the Fermi level it is so large that the named shells are a poor description. Most metals' empty p shells aren't projected on, so their neighbours' counts and shares take in part of that weight.", "The remaining notes are on the crystal's structure and ground state.", "Learned potentials relaxed some other structures of this formula and put them higher, and DFT didn't calculate them, so one may still be lower."]}, "run_times": {"this_property": ["Our DFT code, r²SCAN single point with density of states (6 atoms, 8×8×8 k-mesh, 3,840-point k-mesh for the density of states): 17 s on 16 vCPUs (AMD EPYC)."]}}